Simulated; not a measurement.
{"formula": "LaYRu2Ga2", "space_group": "P-3m1", "property": "optical response and colour of a metal", "method": {"name": "r²SCAN", "program": "dft", "known_error": "In our tests on 21 metals, its reflectance near 633 nm missed the measured one by 4 percentage points in the median, but by 19 to 28 in copper, TiN and AuAl₂, and in an earlier test by 38 in VN."}, "notes": ["The spectrum is that of independent particles, without local fields or spin–orbit coupling. The free electrons' damping isn't calculated, but taken as 0.1 eV. The transitions between bands are smeared by 0.1 eV, and their lifetimes, which would smooth peaks and dips, are left out.", "A reflectance is a flat surface's at normal incidence, and the colour is that of its mirror reflection in daylight. They and ε are means over polarisations. The film is free-standing and has that mean ε, and the sunlight is AM1.5G. The sphere is far smaller than the wavelength, and a value for a range is a mean over photon energy.", "r²SCAN misplaces the f levels of La, so the transitions from or to them are unreliable.", "The lowest plasmon is taken as the first energy at which ε₁ rises through zero with an ε₂ under 2, or under 5 if that zero is sharp. The strongest peak of energy loss can lie far higher. Over 8 eV ε₁ often grazes zero, so the plasmon can be many eV wide, and another zero could have counted. Its energy hasn't been tested against measurement."], "values": {"unscreened_plasma_energy_of_free_electrons_eV": 4.25, "least_unscreened_plasma_energy_over_polarisations_eV": 3.4, "polarisation_of_plasmon_and_onset": "across c", "lowest_plasmon_eV": 14.02, "interband_onset_eV": null, "reflectance_percent": {"450 nm": 58, "550 nm": 62, "633 nm": 65, "650 nm": 65}, "permittivity_at_633_nm": {"ε1": -8.6, "ε2": 25}, "interband_ε2": {"0.5 eV": 47, "0.75 eV": 39, "1 eV": 33, "1.25 eV": 37, "1.5 eV": 35, "2 eV": 24, "3 eV": 13, "5 eV": 4.4}, "plasmonic_quality_−ε1/ε2_at_633_nm": 0.34, "colour_CIELAB": {"L*": 84, "a*": 0, "b*": 4, "C*": 4}, "sunlight_absorbed_by_an_opaque_piece_percent": 37, "daylight_through_a_10_nm_film_percent": 20, "width_of_hyperbolic_range_eV": 0.0, "absorption_of_a_small_sphere_in_water_um2_per_um3": {"400 to 700 nm": 15, "700 to 1350 nm": 4.0}, "mean_interband_ε2_from_800_to_2500_nm": 37}, "structure": {"cell": {"a": 4.289, "c": 7.882}, "sites": [["La", "1a", 0, 0, 0], ["Y", "1b", 0, 0, 0.5], ["Ru", "2d", "1/3", "2/3", 0.2645], ["Ga", "2d", "1/3", "2/3", 0.7263]], "relaxed_in": "r²SCAN", "starting_structure": "a calculated one from the Alexandria database"}, "ground_state": {"method": "r²SCAN", "program": "dft", "energy_above_hull_meV_per_atom": 116, "magnetic_order": "none"}, "notes_on_the_results": {"notes": ["The free electrons' plasma energy is 4.25 eV (4.6 across c and 3.4 along c). The plasmon is given for light polarised across c, where the crystal conducts best. That polarisation's ε₁ first rises through zero at 1.06 eV, but with an ε₂ of 37 that is too damped to count as a plasmon. The lowest zero that is sharp, or has little loss, is the plasmon at 14.02 eV. By axis, the lowest plasmons are: none under 8 eV (a zero at 1.06 eV is too damped) across c and 6.28 eV (a zero at 0.76 eV is too damped) along c.", "Up to 8 eV, the mean ε₂ of the transitions between bands has a local peak of 5.4 at 5.8 eV. For light polarised across c, the ε₂ of the transitions between bands is already over 1 at 0.3 eV, the lowest energy that is looked at, so no onset is given. A clear window, in which it stays under 1 just above the plasmon, is looked for only where the plasmon lies under 5 eV.", "At 633 nm, depending on the polarisation, it reflects 67% across c and 61% along c, a contrast of 6 points.", "The absorption of a small sphere of it in water has no strong, clear peak between 0.5 and 5 eV, but rises to 106 μm² per μm³ by 5 eV. The sphere's plasmon needs ε₁ near −3.5 and a small ε₂.", "From 6.95 eV to 8 eV, the highest that is looked at, ε₁ is negative for one polarisation and positive for another, and that is the widest of several such stretches. But to count as hyperbolic it has to be larger in size than ε₂ in both, and no such range is 0.05 eV wide. Within that stretch it comes nearest at 7.96 eV, where ε is −1.8 + 4.2i across c and 0.87 + 4.6i along c."]}, "run_times": {"this_property": ["r²SCAN single point with independent-particle optics (6 atoms, 576 k-points, 106 bands, k·p interpolation between the k-points): 59 s on 4 vCPUs (Intel Xeon)."]}}